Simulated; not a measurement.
{"formula": "CsFeO2", "space_group": "Fd-3m", "property": "band gap and magnetic moments under pressure", "method": {"name": "r²SCAN+U (U = 2.5 eV on Fe), from cells of slightly less and more volume with the shape and atoms relaxed, at 0 K", "program": "dft", "known_error": "In our tests of r²SCAN on nine mostly stiff crystals without moments, the gap's dE/d ln V was on average 1.0 eV from the measured one and its dE/dP 7 meV per GPa, though a soft crystal's error per GPa can be many times that, and those tests say nothing of a magnet's slopes."}, "notes": ["The remaining notes are on the crystal's structure and ground state.", "A real form can lie above another if it is made at high pressure or temperature. DFT can also misrank two forms, as r²SCAN puts rutile above anatase, and hcp Co above bcc.", "In our tests on oxides, the gap in r²SCAN with a U missed measured ones by 0.5 eV on average, and was about as often too wide as too narrow.", "r²SCAN+U can choose the wrong magnetic order, or give one to a crystal that really has none."], "structure": {"origin_choice": 2, "cell": {"a": 8.538}, "sites": [["Cs", "8a", 0.125, 0.125, 0.125], ["Fe", "8b", 0.375, 0.375, 0.375], ["O", "16d", 0.5, 0.5, 0.5]], "relaxed_in": "r²SCAN+U (U = 2.5 eV on Fe)", "starting_structure": "a calculated one from the Materials Project"}, "values": {"gap_slope_with_pressure_meV_per_GPa": 17.0, "gap_slope_with_log_volume_eV": -1.4, "least_direct_gap_slope_with_log_volume_eV": -1.41, "log_moment_slope_with_log_volume": 0.18, "hydrostatic_bulk_modulus_GPa": 82.2}, "ground_state": {"method": "r²SCAN+U", "program": "dft", "energy_above_hull_meV_per_atom": 23, "band_gap_eV": 3.92, "magnetic_order": "antiferromagnetic"}, "notes_on_the_results": {"notes": ["With 2% less and more volume (steps of 0.02 in ln V), and the shape and atoms relaxed, in the same magnetic order, the pressure changes by +1.71 and −1.58 GPa, which is a bulk modulus of 82.2 GPa.", "The r²SCAN+U gap changes by +25 meV when squeezed and by −31 meV when stretched, so dE/d ln V is −1.40 eV and dE/dP is 17.0 meV per GPa.", "The least direct gap changes by +26 meV when squeezed and by −31 meV when stretched, so its dE/d ln V is −1.41 eV and its dE/dP is 17.2 meV per GPa.", "The integral of the spin density's size, which is 1.06 μB per atom, changes by −0.36% when squeezed and by +0.34% when stretched, so d ln m/d ln V is 0.18.", "The remaining notes are on the crystal's structure and ground state.", "The crystal lies 23 meV per atom above another structure of this formula, one from the Materials Project in space group Pbca."]}, "run_times": {"this_property": ["r²SCAN+U relaxation in a fixed cell, 3 runs (8 atoms, 6×6×6 k-mesh, spin-polarised, 1 step): 18 to 20 s each on 4 vCPUs (AMD EPYC), summing to 57 s.", "r²SCAN+U single point with band energies, 3 runs (8 atoms, 6×6×6 k-mesh, bands at 23 k-points, spin-polarised): 21 to 22 s each on 4 vCPUs (AMD EPYC), summing to 64 s.", "Together these used 8.1 vCPU-minutes."]}}